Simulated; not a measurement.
{"formula": "C7H14ClNS2Sn", "space_group": "P-1", "property": "Bader charges", "method": {"name": "r²SCAN+rVV10, with Bader's analysis of the density", "program": "our DFT code", "known_error": "In our tests on over 100 crystals, our DFT code's and VASP's mean charges of an element differed by 0.01 e in the median, and by about 0.3 e at most, in perchlorates, where our DFT code's match a calculation with all the electrons."}, "notes": ["Sites are numbered by element in the order of the structure's list, and are given only where an element's atoms differ by 0.05 e or more.", "A Bader charge is not an oxidation state: in a salt it's usually smaller, and in an alloy it also counts how the atoms share the space.", "Our own script averages the atoms' charges, and gives any maximum of the density on a bond between two like atoms of a non-metal or metalloid to those atoms.", "The values leave out spin–orbit coupling.", "The remaining notes are on the crystal's structure and ground state.", "In a crystal of molecules, the gap in r²SCAN+rVV10 was typically 35 to 45% narrower than by G₀W₀ in our tests."], "structure": {"cell": {"a": 6.241, "b": 9.772, "c": 10.087, "alpha": 83.88, "beta": 72.59, "gamma": 75.22}, "sites": [["N", "2i", 0.2517, 0.144, 0.1234], ["H", "2i", 0.0245, 0.9045, 0.9253], ["H", "2i", 0.1076, 0.0314, 0.6659], ["H", "2i", 0.0369, 0.5303, 0.8589], ["H", "2i", 0.077, 0.1231, 0.4616], ["H", "2i", 0.0873, 0.7466, 0.3138], ["H", "2i", 0.1788, 0.8458, 0.6835], ["H", "2i", 0.1266, 0.6179, 0.4504], ["H", "2i", 0.1845, 0.9458, 0.1099], ["H", "2i", 0.1417, 0.6023, 0.6869], ["H", "2i", 0.1358, 0.5643, 0.2845], ["H", "2i", 0.2305, 0.2774, 0.2791], ["H", "2i", 0.2401, 0.6387, 0.826], ["H", "2i", 0.2603, 0.9698, 0.3753], ["H", "2i", 0.4746, 0.1338, 0.247], ["Sn", "2i", 0.4611, 0.3784, 0.7341], ["C", "2i", 0.0357, 0.9394, 0.7044], ["C", "2i", 0.089, 0.0537, 0.1408], ["C", "2i", 0.1499, 0.0737, 0.3611], ["C", "2i", 0.1838, 0.5611, 0.7828], ["C", "2i", 0.1763, 0.6404, 0.339], ["C", "2i", 0.29, 0.165, 0.2561], ["C", "2i", 0.3393, 0.2099, 0.0064], ["S", "2i", 0.2947, 0.1736, 0.8528], ["S", "2i", 0.4946, 0.332, 0.0018], ["Cl", "2i", 0.4195, 0.3114, 0.5131]], "relaxed_in": "r²SCAN+rVV10", "starting_structure": "a measured one from the Crystallography Open Database"}, "values": {"mean_charges_e": {"N": -1.26, "H": 0.04, "Sn": 1.71, "C": 0.0, "S": -0.2, "Cl": -0.69}, "charges_of_unlike_sites_e": {"C1": 0.01, "C2": 0.31, "C3": 0.02, "C4": -0.44, "C5": -0.42, "C6": 0.32, "C7": 0.23, "S1": -0.24, "S2": -0.15}, "mean_basin_volumes_Å3": {"N": 10.7, "H": 6.6, "Sn": 16.7, "C": 9.6, "S": 29.5, "Cl": 34.2}}, "ground_state": {"method": "r²SCAN+rVV10", "program": "our DFT code", "energy_above_hull_meV_per_atom": 161, "magnetic_order": "none"}, "notes_on_the_results": {"notes": ["The remaining notes are on the crystal's structure and ground state.", "Its volume ends 8% smaller than in the measured structure from which it began. The calculation leaves out thermal and zero-point expansion."]}, "run_times": {"this_property": ["Our DFT code, r²SCAN+rVV10 single point with Bader charges (52 atoms, 84 k-points): 30 s on 16 vCPUs (AMD EPYC)."]}}